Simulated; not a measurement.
{"formula": "NiI2", "space_group": "R-3m", "property": "relaxed structure and ground state", "method": {"name": "optB88-vdW", "program": "VASP 6.6.1", "in_general": "The crystal is relaxed with density functional theory in VASP, a plane-wave PAW code, using optB88-vdW, a nonlocal van der Waals functional, with spin. DFT starts from a learned potential's guess (PET-MAD or PET-OMat) where that lies near the starting structure, and from the starting structure too where the guess goes far. A few collinear magnetic orders are tried wherever a moment survives, and the relaxation keeps the starting symmetry unless such an order lowers it. All this is at 0 K, for perfectly ordered crystals, without zero-point energy, spin–orbit coupling or a Hubbard U. VASP gives the energies, forces and stresses, and our own optimiser moves the atoms and the cell, with the stress corrected for the finite cutoff.", "caveats": ["Spin–orbit coupling, which is left out, may narrow or close this gap. In our tests on 207 iodides, pooled over methods from PBE and r²SCAN to hybrids and G₀W₀, it took 0.2 eV off the gap in the median, and up to 0.5.", "This functional's exchange is a GGA's, which makes a magnetic insulator's gap far too narrow, or closes it. In our test rev-vdW-DF2 gave NiCl₂ 1.0 eV, where HSE06 gave 4.2."]}, "notes": ["This functional's exchange is a GGA's, which makes a magnetic insulator's gap far too narrow, or closes it. In our test rev-vdW-DF2 gave NiCl₂ 1.0 eV, where HSE06 gave 4.2."], "values": {"volume_Å3_per_atom": 29.07, "density_g_per_cm3": 5.95, "formation_energy_eV_per_atom": -0.142, "band_gap_eV": 0.31, "least_direct_gap_eV": 0.57, "magnetic_order": "antiferromagnetic", "net_spin_moment_μB_per_formula_unit": 0.0, "largest_atomic_spin_moment_μB": 1.22}, "structure": {"cell": {"a": 3.956, "c": 19.306}, "sites": [["Ni", "3a", 0, 0, 0], ["I", "6c", 0, 0, 0.2545]], "relaxed_in": "optB88-vdW", "starting_structure": "a calculated one from the Materials Project", "before_relaxation": {"space_group": "R-3m", "cell": {"a": 3.955, "c": 21.024}, "sites": [["Ni", "3a", 0, 0, 0], ["I", "6c", 0, 0, 0.2605]]}}, "notes_on_the_results": {"notes": ["Relaxed NiI₂: space group R-3m, 3 atoms in the primitive cell, 29.07 Å³ per atom, 5.95 g/cm³", "Neighbours: Ni has 6 I at 2.75 Å [NiI₆ octahedron]. I has 3 Ni at 2.75 Å. The shortest Ni–Ni distance is 3.96 Å.", "The strongest bonds, judged by their lengths, form layers, and the shortest contact between those is I–I at 4.09 Å.", "Formation energy: −0.142 eV per atom, from ferromagnetic fcc Ni (space group Fm-3m) and solid I₂ (space group Cmce).", "Magnetism: antiferromagnetic, with no net moment. Spins are parallel out to 3.96 Å, and opposed in all of the Ni–Ni pairs at 6.83 Å and in none at 6.85 Å. The spins form alternating (001) layers, 6.4 Å apart. The moments within atomic spheres, whose radii are about 0.4 of each atom's shortest bond and so grow with it, are Ni ±1.22, I ±0.21 μB.", "This is the lowest state found from 13 collinear starts. On one structure close to the final one, rougher runs with fewer k-points give the states these energies in meV per Ni, by the share of Ni–Ni pairs that are opposed: this order (none at 3.96 Å, all at 6.83 Å and none at 6.85 Å), −35; 2/3 at 3.96 Å, 1/3 at 6.83 Å and 2/3 at 6.85 Å, −3.2; parallel, 0; 2/3 at 3.96 Å, 2/3 at 6.83 Å and 2/3 at 6.85 Å, +23. With each relaxed and with the full k-points, this state lies 30 meV per Ni below parallel spins.", "Band gap (optB88-vdW): 0.31 eV, indirect. The least direct gap is 0.57 eV. That is in the zone of the magnetic cell, which is twice as large as the crystal's primitive cell and folds its bands. Spin–orbit coupling, which is left out, may narrow or close this gap. In our tests on 207 iodides, pooled over methods from PBE and r²SCAN to hybrids and G₀W₀, it took 0.2 eV off the gap in the median, and up to 0.5."]}, "run_times": {"this_calculation": ["VASP, optB88-vdW single point, 17 runs (light settings): from 17 s (3 atoms, 196 k-points) to 88 s (6 atoms, 100 k-points, spin-polarised) on 16 vCPUs, summing to 13 min.", "The learned potential PET-OMat, finite-difference Hessian to precondition DFT's relaxation, 11 runs: from 7 s to 11 s (both of those: 3 atoms) on 4 vCPUs (AMD EPYC), summing to 1.7 min.", "VASP, optB88-vdW relaxation, 11 runs: from 68 s (3 atoms, 256 k-points, 4 steps) to 5.3 min (3 atoms, 256 k-points, spin-polarised, 7 steps) on 16 vCPUs, summing to 40 min.", "VASP, optB88-vdW single point with band energies (6 atoms, 128 k-points, bands at 151 k-points, spin-polarised): 2.0 min on 16 vCPUs (AMD EPYC).", "Together these used 15 vCPU-hours."]}}